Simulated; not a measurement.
{"formula": "CoPdTeO6", "space_group": "P-31c", "property": "phonon spectrum", "method": {"name": "harmonic phonons by finite displacements in r²SCAN+U", "program": "The DFT code for the forces and phonopy 4.13 for the interpolation, with our own scripts for the force constants and sums", "known_error": "In our tests of r²SCAN on magnetic insulators, mostly with a U, the highest optical frequency at Γ, without any longitudinal shift, was typically 1% from the measured one and at worst 35% (17 crystals), and the entropy, which lacks the spins' part, up to 22% too low (4)."}, "notes": ["The force constants are from frozen waves at 4 distinct wavevectors, on a superlattice that is at least 10 Å across.", "The LO–TO splitting is from Born charges and ε∞ found by perturbation theory with PBEsol+U, on the crystal as relaxed in PBEsol+U, with a U of 3.32 eV on Co, so the longitudinal modes and the highest frequency are less sure than the rest.", "The sums over the modes are given whether or not the crystal survives to each temperature, and leave out anharmonicity, thermal expansion and the spins' part.", "An instability between the calculated wavevectors could be missed, as could a weak one to a uniform strain.", "The Debye temperature is that of a Debye spectrum with the same mean frequency, and can lie far from the usual one, which rests on the sound waves.", "The dispersion's lines are in the reciprocal axes of the conventional cell, and run from Γ up to the wave that doubles the primitive cell. A point with * is interpolated, which is least sure for the lowest branches, and can make a real mode imaginary. At ζ = 0 the longitudinal modes have their shift for that direction.", "The values leave out spin–orbit coupling.", "The remaining notes are on the crystal's structure and ground state.", "In our tests on oxides, the gap in r²SCAN with a U missed measured ones by 0.5 eV on average, and was about as often too wide as too narrow.", "r²SCAN+U can choose the wrong magnetic order, or give one to a crystal that really has none."], "values": {"has_imaginary_modes": false, "highest_frequency_cm-1": 691, "optical_frequencies_at_gamma_cm-1": [83, 83, 136, 157, 170, 170, 182, 197, 197, 199, 202, 235, 235, 267, 285, 285, 302, 319, 319, 325, 325, 349, 349, 365, 379, 379, 398, 535, 535, 539, 539, 546, 546, 554, 567, 567, 572, 580, 581, 599, 599, 602, 602, 608, 648, 648, 662, 665, 668, 668, 683], "frequencies_at_zone_boundary_cm-1": {"A": [54, 54, 54, 54, 89, 89, 186, 186, 186, 186, 190, 190, 210, 210, 257, 257, 257, 257, 280, 280, 322, 322, 322, 322, 368, 368, 368, 368, 385, 385, 536, 536, 536, 536, 558, 558, 558, 558, 561, 561, 582, 582, 599, 599, 599, 599, 659, 659, 659, 659, 662, 662, 679, 679], "M": [100, 107, 110, 118, 132, 146, 153, 160, 163, 171, 182, 194, 208, 230, 232, 238, 245, 266, 270, 278, 290, 299, 311, 315, 331, 353, 359, 366, 391, 406, 533, 536, 538, 549, 554, 555, 564, 565, 566, 578, 599, 600, 602, 613, 618, 624, 624, 627, 657, 660, 661, 671, 678, 684], "L": [109, 109, 111, 111, 137, 137, 157, 157, 170, 170, 181, 181, 218, 218, 229, 229, 260, 260, 284, 284, 291, 291, 310, 310, 346, 346, 360, 360, 399, 399, 535, 535, 540, 540, 557, 557, 570, 570, 574, 574, 594, 594, 601, 601, 618, 618, 640, 640, 658, 658, 662, 662, 681, 681]}, "dispersion_cm-1": {"(ζ, 0, 0)": {"ζ = 0": [0, 0, 0, 83, 83, 136, 157, 170, 171, 182, 197, 199, 202, 203, 235, 236, 267, 285, 285, 302, 319, 325, 325, 333, 349, 352, 365, 379, 379, 398, 535, 535, 539, 546, 546, 554, 567, 567, 572, 580, 581, 590, 599, 599, 602, 608, 628, 648, 648, 662, 665, 668, 682, 683], "ζ = 1/4*": [54, 71, 102, 113, 127, 131, 155, 168, 175, 182, 183, 187, 188, 193, 239, 242, 261, 274, 277, 298, 298, 314, 322, 330, 338, 349, 355, 372, 394, 398, 533, 539, 540, 547, 555, 556, 560, 566, 569, 577, 588, 596, 597, 604, 614, 619, 621, 651, 654, 657, 661, 665, 679, 685], "ζ = 1/2": [100, 107, 110, 118, 132, 146, 153, 160, 163, 171, 182, 194, 208, 230, 232, 238, 245, 266, 270, 278, 290, 299, 311, 315, 331, 353, 359, 366, 391, 406, 533, 536, 538, 549, 554, 555, 564, 565, 566, 578, 599, 600, 602, 613, 618, 624, 624, 627, 657, 660, 661, 671, 678, 684]}, "(ζ, ζ, 0)": {"ζ = 0": [0, 0, 0, 83, 83, 136, 157, 170, 171, 182, 197, 199, 202, 203, 235, 236, 267, 285, 285, 302, 319, 325, 325, 333, 349, 352, 365, 379, 379, 398, 535, 535, 539, 546, 546, 554, 567, 567, 572, 580, 581, 590, 599, 599, 602, 608, 628, 648, 648, 662, 665, 668, 682, 683], "ζ = 1/3*": [123, 123, 134, 134, 137, 142, 154, 156, 156, 163, 187, 187, 209, 209, 226, 226, 234, 250, 290, 290, 298, 309, 312, 312, 347, 347, 351, 351, 390, 405, 535, 535, 537, 537, 550, 550, 569, 572, 572, 575, 599, 599, 613, 613, 619, 620, 620, 629, 659, 659, 666, 666, 681, 683], "ζ = 1/2": [100, 107, 110, 118, 132, 146, 153, 160, 163, 171, 182, 194, 208, 230, 232, 238, 245, 266, 270, 278, 290, 299, 311, 315, 331, 353, 359, 366, 391, 406, 533, 536, 538, 549, 554, 555, 564, 565, 566, 578, 599, 600, 602, 613, 618, 624, 624, 627, 657, 660, 661, 671, 678, 684]}, "(0, 0, ζ)": {"ζ = 0": [0, 0, 0, 83, 83, 136, 170, 170, 182, 196, 197, 197, 202, 204, 235, 235, 270, 285, 285, 302, 319, 319, 325, 325, 349, 349, 365, 379, 379, 398, 535, 535, 539, 539, 546, 546, 554, 567, 567, 572, 580, 581, 599, 599, 602, 602, 648, 648, 662, 662, 665, 668, 668, 683], "ζ = 1/4*": [28, 28, 47, 74, 74, 122, 176, 176, 184, 194, 194, 195, 206, 207, 241, 241, 272, 275, 275, 294, 320, 320, 324, 324, 356, 356, 372, 376, 376, 394, 535, 535, 538, 538, 550, 550, 556, 565, 565, 568, 581, 581, 599, 599, 600, 600, 652, 652, 662, 662, 666, 666, 670, 683], "ζ = 1/2": [54, 54, 54, 54, 89, 89, 186, 186, 186, 186, 190, 190, 210, 210, 257, 257, 257, 257, 280, 280, 322, 322, 322, 322, 368, 368, 368, 368, 385, 385, 536, 536, 536, 536, 558, 558, 558, 558, 561, 561, 582, 582, 599, 599, 599, 599, 659, 659, 659, 659, 662, 662, 679, 679]}}, "density_of_states": {"bin_width_cm-1": 40, "percent_of_modes": [0, 1, 5, 6, 11, 4, 6, 7, 8, 5, 1, 0, 0, 11, 12, 9, 10, 2]}, "mean_frequency_cm-1": 399, "mean_frequency_by_element_cm-1": {"Co": 177, "Pd": 278, "Te": 249, "O": 481}, "debye_temperature_of_the_mean_frequency_K": 766, "widest_gap_cm-1": 121, "branch_groups": [{"branches": 30, "range_cm-1": [0, 411], "kinetic_energy_percent": {"O": 46, "Co": 20, "Te": 18, "Pd": 16}}, {"branches": 24, "range_cm-1": [532, 691], "kinetic_energy_percent": {"O": 92}}], "zero_point_energy_meV_per_atom": 74.2, "vibrational_free_energy_meV_per_atom": {"50 K": 74, "100 K": 73, "200 K": 66, "298 K": 52, "600 K": -24, "1000 K": -180}, "vibrational_entropy_J_per_K_mol_atoms": {"50 K": 0.8, "100 K": 3.5, "200 K": 10.3, "298 K": 16.6, "600 K": 31.2, "1000 K": 43.2}, "isochoric_heat_capacity_J_per_K_mol_atoms": {"50 K": 2.0, "100 K": 6.4, "200 K": 13.6, "298 K": 18.0, "600 K": 22.8, "1000 K": 24.1}, "isochoric_specific_heat_at_298_K_J_per_g_K": 0.417, "mean_on_site_force_constant_N_per_m": {"Co": 119, "Pd": 660, "Te": 672, "O": 244}, "rms_displacement_along_one_axis_at_298_K_Å": {"Co": 0.073, "Pd": 0.054, "Te": 0.055, "O": 0.074}, "rms_displacement_along_one_axis_at_0_K_Å": {"Co": 0.042, "Pd": 0.029, "Te": 0.028, "O": 0.052}, "rms_displacement_by_axis_at_298_K_Å": {"Co": {"c": 0.078, "perpendicular to c": 0.07}, "Pd": {"c": 0.062, "perpendicular to c": 0.05}, "Te": {"c": 0.062, "perpendicular to c": 0.051}, "O": {"c": 0.077, "perpendicular to c": 0.072}}}, "structure": {"cell": {"a": 5.092, "c": 8.917}, "sites": [["Co", "2b", 0, 0, 0], ["Pd", "2c", "1/3", "2/3", 0.25], ["Te", "2d", "2/3", "1/3", 0.25], ["O", "12i", 0.0085, 0.3541, 0.6314]], "relaxed_in": "r²SCAN+U (U = 2.3 eV on Co)", "starting_structure": "a calculated one from the Alexandria database"}, "ground_state": {"method": "r²SCAN+U", "program": "dft", "energy_above_hull_meV_per_atom": 0, "magnetic_order": "antiferromagnetic"}, "notes_on_the_results": {"notes": ["The optical frequencies at Γ are without the shift of the longitudinal modes, which takes none above the highest.", "The zone's boundary is listed only where a wave doubles the cell. The softest mode there has 35% of its kinetic energy on Te, 30% on Pd, 25% on O and 11% on Co, and moves the atoms mostly perpendicular to c.", "The forces are those of its calculated antiferromagnetic order at 0 K."]}, "run_times": {"this_property": ["r²SCAN+U single point, 48 runs (spin-polarised): from 10 s (18 atoms, 144 k-points) to 2.2 min (36 atoms, 72 k-points) on 16 vCPUs, summing to 51 min.", "PBEsol+U single point, 4 runs (18 atoms, 48 k-points, spin-polarised): from 6 s (light settings) to 11 s on 4 vCPUs, summing to 31 s.", "PBEsol+U single point (18 atoms, 320 k-points, spin-polarised): 14 s on 16 vCPUs (AMD EPYC).", "PBEsol+U search for the lowest filling of the orbitals, 2 runs (18 atoms, 18 k-points, spin-polarised, light settings): 5 to 26 s each on 4 vCPUs.", "PBEsol+U relaxation (18 atoms, 48 k-points, spin-polarised, 6 steps): 10 s on 16 vCPUs (AMD EPYC).", "PBEsol+U single point with band energies, 3 runs (18 atoms, 320 k-points, spin-polarised): from 15 s (bands at 72 k-points) to 26 s (bands at 105 k-points) on 16 vCPUs (AMD EPYC), summing to 59 s.", "PBEsol+U DFPT permittivity and Born charges with their ground state (18 atoms, 75 k-points, further k-points of its own for the field's response, spin-polarised): 38 s on 16 vCPUs (AMD EPYC).", "phonopy, phonon spectrum and thermal properties from given force constants (18 atoms): 17 s on 4 vCPUs (Intel Xeon).", "phonopy, phonon density of states from given force constants (18 atoms): 7 s on 4 vCPUs (Intel Xeon).", "phonopy, phonon dispersion from given force constants (18 atoms): 2 s on 4 vCPUs (Intel Xeon).", "Together these used 14 vCPU-hours."]}}